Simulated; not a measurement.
{"material": "amorphous Zr₀.₉Sc₀.₁O₁.₁₉N₀.₅₁ on GaN", "family": "amorphous insulators on GaN and silicon carbide", "design": {"channel": "GaN", "host": "Zr", "guest": "Sc", "share": 0.1, "nitrogen": 0.3}, "what": "one periodic stack of amorphous Zr₀.₉Sc₀.₁O₁.₁₉N₀.₅₁ and GaN(0001), with two interfaces", "formula": "Ga120Sc4Zr36H18N142O54", "method": "Quenched from the melt with the learned potential PET-MAD, and partly relaxed in r²SCAN with the channel's inner planes held. The barriers use this stack's line-up, HSE06 edges for the channel, and dielectric-dependent PBE0 edges for the vibrating glass. The channel is two mirrored halves, whose backs are capped with hydrogen and face each other across a gap.", "check_against_measurements": {"summary": "Barriers for holes were compared with 18 photoemission values from three groups, mostly of simple oxides on GaN. A change of insulator within one group's values was 0.63 eV off, against 1.03 eV for predicting no change, but among the metal oxides alone it was hardly better than predicting no change. Barriers for electrons failed the same check (1.6 eV off, no better than no change), and oxynitrides, the interface's own dipole and the other properties are unchecked.", "properties": {"barrier for holes": {"bar": "missed, with an error in a change of 0.63 eV, where 0.5 was allowed and predicting no change gives 1.03", "least_change_taken_as_resolved": "0.65 eV"}}, "failed": {"barrier for electrons": "an error in a change of 1.63 eV, against a bar of 0.50 and 1.60 for predicting no change"}}, "known_limit": "Against 12 measured cases on GaN and SiC, ten of this method's conduction edges were within about 0.8 eV, as often high as low. MgO's was about 3 eV too low, and that of an oxide of Al and Ti 1.5 eV too high. So a change in the barrier for electrons between insulators was no better than predicting none.", "caveats": ["By our own rule, a cell is partly crystallised if its cations' strongest Bragg peak is over half a perfect crystal's. Glassy ones have 0.15 to 0.4 of it, and some lie between.", "The hybrid's gaps of these glasses can miss those of real films by about 2 eV either way. Silica's is 9.9 eV against a measured 8.9 (Afanas'ev and Stesmans, 2000), and MgO's barriers on GaN are 2.3 eV for holes and 0.1 for electrons, against a measured 1.2 and 2.8 (Supardan and colleagues, 2019)."], "against_photoemission": "This very pair wasn't compared. In the check's ZrO₂ on GaN, the insulator's conduction edge over the channel's valence edge is 0.32 eV below one group's measured value, and the barrier for holes is 0.75 eV above one group's measured value. Nitrogen moves the valence edge, and this design may miss by another amount.", "quench_ps": 13.8, "partly_crystallised": false, "strongest_bragg_peak_of_the_cations": 0.378, "barriers_ev": {"electrons": 0.28, "holes": 0.444}, "r2scan_gap_at_one_k_point_ev": 2.296, "largest_force_left_ev_angstrom": 0.501, "structure_from_learned_potential": {"lattice_angstrom": [[9.567, 5.524, 0.0], [-9.567, 5.524, 0.0], [0.0, 0.0, 44.836]], "sites_fractional": [["Ga", 0.0011, 0.4938, 0.6243], ["Ga", 0.1678, 0.826, 0.6263], ["Ga", 1.0, 0.9984, 0.6262], ["Ga", 0.1719, 0.3316, 0.6262], ["Ga", 0.3325, 0.6624, 0.6245], ["Ga", 0.3348, 0.1614, 0.624], ["Ga", 0.507, 0.5002, 0.6278], ["Ga", 0.6656, 0.8293, 0.6264], ["Ga", 0.5006, 0.997, 0.6265], ["Ga", 0.6706, 0.331, 0.6246], ["Ga", 0.8363, 0.6687, 0.6257], ["Ga", 0.8373, 0.1654, 0.6271], ["N", 0.1674, 0.6624, 0.6104], ["N", 0.3334, 0.9944, 0.6114], ["N", 0.1672, 0.1628, 0.6115], ["N", 0.3388, 0.4972, 0.6122], ["N", 0.5005, 0.8304, 0.612], ["N", 0.5024, 0.3316, 0.6122], ["N", 0.6683, 0.6651, 0.6115], ["N", 0.8326, 0.9959, 0.6124], ["N", 0.6699, 0.1644, 0.6115], ["N", 0.8356, 0.5008, 0.6117], ["N", 0.003, 0.8333, 0.6121], ["N", 0.0041, 0.3283, 0.6112], ["Ga", 0.1669, 0.6665, 0.5674], ["Ga", 0.3334, 0.9988, 0.5679], ["Ga", 0.1662, 0.1661, 0.5678], ["Ga", 0.3341, 0.4993, 0.5682], ["Ga", 0.5004, 0.8333, 0.5681], ["Ga", 0.5005, 0.3337, 0.568], ["Ga", 0.6666, 0.6664, 0.568], ["Ga", 0.8331, 0.9995, 0.5684], ["Ga", 0.6672, 0.1661, 0.568], ["Ga", 0.8338, 0.5005, 0.5678], ["Ga", 0.0006, 0.8336, 0.5682], ["Ga", 0.0005, 0.3322, 0.5679], ["N", 0.0, 0.5, 0.5536], ["N", 0.1667, 0.8333, 0.5536], ["N", 0.0, 0.0, 0.5536], ["N", 0.1667, 0.3333, 0.5536], ["N", 0.3333, 0.6667, 0.5536], ["N", 0.3333, 0.1667, 0.5536], ["N", 0.5, 0.5, 0.5536], ["N", 0.6667, 0.8333, 0.5536], ["N", 0.5, 0.0, 0.5536], ["N", 0.6667, 0.3333, 0.5536], ["N", 0.8333, 0.6667, 0.5536], ["N", 0.8333, 0.1667, 0.5536], ["Ga", 0.0, 0.5, 0.5099], ["Ga", 0.1667, 0.8333, 0.5099], ["Ga", 0.0, 0.0, 0.5099], ["Ga", 0.1667, 0.3333, 0.5099], ["Ga", 0.3333, 0.6667, 0.5099], ["Ga", 0.3333, 0.1667, 0.5099], ["Ga", 0.5, 0.5, 0.5099], ["Ga", 0.6667, 0.8333, 0.5099], ["Ga", 0.5, 0.0, 0.5099], ["Ga", 0.6667, 0.3333, 0.5099], ["Ga", 0.8333, 0.6667, 0.5099], ["Ga", 0.8333, 0.1667, 0.5099], ["N", 0.1667, 0.6667, 0.4957], ["N", 0.3333, 1.0, 0.4957], ["N", 0.1667, 0.1667, 0.4957], ["N", 0.3333, 0.5, 0.4957], ["N", 0.5, 0.8333, 0.4957], ["N", 0.5, 0.3333, 0.4957], ["N", 0.6667, 0.6667, 0.4957], ["N", 0.8333, 1.0, 0.4957], ["N", 0.6667, 0.1667, 0.4957], ["N", 0.8333, 0.5, 0.4957], ["N", 0.0, 0.8333, 0.4957], ["N", 1.0, 0.3333, 0.4957], ["Ga", 0.1667, 0.6667, 0.452], ["Ga", 0.3333, 1.0, 0.452], ["Ga", 0.1667, 0.1667, 0.452], ["Ga", 0.3333, 0.5, 0.452], ["Ga", 0.5, 0.8333, 0.452], ["Ga", 0.5, 0.3333, 0.452], ["Ga", 0.6667, 0.6667, 0.452], ["Ga", 0.8333, 1.0, 0.452], ["Ga", 0.6667, 0.1667, 0.452], ["Ga", 0.8333, 0.5, 0.452], ["Ga", 0.0, 0.8333, 0.452], ["Ga", 1.0, 0.3333, 0.452], ["N", 0.0, 0.5, 0.4377], ["N", 0.1667, 0.8333, 0.4377], ["N", 0.0, 0.0, 0.4377], ["N", 0.1667, 0.3333, 0.4377], ["N", 0.3333, 0.6667, 0.4377], ["N", 0.3333, 0.1667, 0.4377], ["N", 0.5, 0.5, 0.4377], ["N", 0.6667, 0.8333, 0.4377], ["N", 0.5, 0.0, 0.4377], ["N", 0.6667, 0.3333, 0.4377], ["N", 0.8333, 0.6667, 0.4377], ["N", 0.8333, 0.1667, 0.4377], ["Ga", 0.0, 0.5, 0.3941], ["Ga", 0.1667, 0.8333, 0.3941], ["Ga", 0.0, 0.0, 0.3941], ["Ga", 0.1667, 0.3333, 0.3941], ["Ga", 0.3333, 0.6667, 0.3941], ["Ga", 0.3333, 0.1667, 0.3941], ["Ga", 0.5, 0.5, 0.3941], ["Ga", 0.6667, 0.8333, 0.3941], ["Ga", 0.5, 0.0, 0.3941], ["Ga", 0.6667, 0.3333, 0.3941], ["Ga", 0.8333, 0.6667, 0.3941], ["Ga", 0.8333, 0.1667, 0.3941], ["N", 0.1667, 0.6667, 0.3798], ["N", 0.3333, 1.0, 0.3798], ["N", 0.1667, 0.1667, 0.3798], ["N", 0.3333, 0.5, 0.3798], ["N", 0.5, 0.8333, 0.3798], ["N", 0.5, 0.3333, 0.3798], ["N", 0.6667, 0.6667, 0.3798], ["N", 0.8333, 1.0, 0.3798], ["N", 0.6667, 0.1667, 0.3798], ["N", 0.8333, 0.5, 0.3798], ["N", 0.0, 0.8333, 0.3798], ["N", 1.0, 0.3333, 0.3798], ["H", 0.3333, 1.0, 0.3571], ["H", 0.1667, 0.1667, 0.3571], ["H", 0.3333, 0.5, 0.3571], ["H", 0.5, 0.8333, 0.3571], ["H", 0.6667, 0.6667, 0.3571], ["H", 0.6667, 0.1667, 0.3571], ["H", 0.8333, 0.5, 0.3571], ["H", 0.0, 0.8333, 0.3571], ["H", 1.0, 0.3333, 0.3571], ["Ga", 0.002, 0.5052, 0.9979], ["Ga", 0.169, 0.8391, 0.0005], ["Ga", 0.999, 0.004, 0.0], ["Ga", 0.167, 0.3376, 0.9998], ["Ga", 0.3325, 0.6681, 0.9982], ["Ga", 0.3336, 0.1706, 0.9984], ["Ga", 0.5022, 0.5065, 0.9997], ["Ga", 0.6672, 0.8366, 0.0017], ["Ga", 0.5027, 0.0048, 0.0014], ["Ga", 0.6709, 0.3416, 0.0032], ["Ga", 0.8383, 0.6718, 0.0], ["Ga", 0.8337, 0.1742, 0.9992], ["N", 0.1685, 0.6708, 0.0134], ["N", 0.3354, 0.0063, 0.0138], ["N", 0.1689, 0.1713, 0.0137], ["N", 0.3346, 0.5033, 0.0138], ["N", 0.4979, 0.8342, 0.0142], ["N", 0.4983, 0.3371, 0.0137], ["N", 0.67, 0.6703, 0.0139], ["N", 0.8328, 0.0057, 0.0141], ["N", 0.6667, 0.1716, 0.0153], ["N", 0.8398, 0.5071, 0.0152], ["N", 0.0035, 0.8404, 0.0145], ["N", 0.0014, 0.3388, 0.0137], ["Ga", 0.1669, 0.6667, 0.0573], ["Ga", 0.3335, 0.0011, 0.0578], ["Ga", 0.1673, 0.1674, 0.0575], ["Ga", 0.3334, 0.5005, 0.0575], ["Ga", 0.4989, 0.8327, 0.0579], ["Ga", 0.499, 0.3335, 0.0578], ["Ga", 0.6674, 0.6667, 0.0579], ["Ga", 0.8337, 0.0012, 0.0578], ["Ga", 0.667, 0.167, 0.0585], ["Ga", 0.8354, 0.5016, 0.0583], ["Ga", 0.0006, 0.8344, 0.0579], ["Ga", 0.0002, 0.3343, 0.0574], ["N", 0.0, 0.5, 0.0722], ["N", 0.1667, 0.8333, 0.0722], ["N", 0.0, 0.0, 0.0722], ["N", 0.1667, 0.3333, 0.0722], ["N", 0.3333, 0.6667, 0.0722], ["N", 0.3333, 0.1667, 0.0722], ["N", 0.5, 0.5, 0.0722], ["N", 0.6667, 0.8333, 0.0722], ["N", 0.5, 0.0, 0.0722], ["N", 0.6667, 0.3333, 0.0722], ["N", 0.8333, 0.6667, 0.0722], ["N", 0.8333, 0.1667, 0.0722], ["Ga", 0.0, 0.5, 0.1159], ["Ga", 0.1667, 0.8333, 0.1159], ["Ga", 0.0, 0.0, 0.1159], ["Ga", 0.1667, 0.3333, 0.1159], ["Ga", 0.3333, 0.6667, 0.1159], ["Ga", 0.3333, 0.1667, 0.1159], ["Ga", 0.5, 0.5, 0.1159], ["Ga", 0.6667, 0.8333, 0.1159], ["Ga", 0.5, 0.0, 0.1159], ["Ga", 0.6667, 0.3333, 0.1159], ["Ga", 0.8333, 0.6667, 0.1159], ["Ga", 0.8333, 0.1667, 0.1159], ["N", 0.1667, 0.6667, 0.1301], ["N", 0.3333, 1.0, 0.1301], ["N", 0.1667, 0.1667, 0.1301], ["N", 0.3333, 0.5, 0.1301], ["N", 0.5, 0.8333, 0.1301], ["N", 0.5, 0.3333, 0.1301], ["N", 0.6667, 0.6667, 0.1301], ["N", 0.8333, 1.0, 0.1301], ["N", 0.6667, 0.1667, 0.1301], ["N", 0.8333, 0.5, 0.1301], ["N", 0.0, 0.8333, 0.1301], ["N", 1.0, 0.3333, 0.1301], ["Ga", 0.1667, 0.6667, 0.1738], ["Ga", 0.3333, 1.0, 0.1738], ["Ga", 0.1667, 0.1667, 0.1738], ["Ga", 0.3333, 0.5, 0.1738], ["Ga", 0.5, 0.8333, 0.1738], ["Ga", 0.5, 0.3333, 0.1738], ["Ga", 0.6667, 0.6667, 0.1738], ["Ga", 0.8333, 1.0, 0.1738], ["Ga", 0.6667, 0.1667, 0.1738], ["Ga", 0.8333, 0.5, 0.1738], ["Ga", 0.0, 0.8333, 0.1738], ["Ga", 1.0, 0.3333, 0.1738], ["N", 0.0, 0.5, 0.1881], ["N", 0.1667, 0.8333, 0.1881], ["N", 0.0, 0.0, 0.1881], ["N", 0.1667, 0.3333, 0.1881], ["N", 0.3333, 0.6667, 0.1881], ["N", 0.3333, 0.1667, 0.1881], ["N", 0.5, 0.5, 0.1881], ["N", 0.6667, 0.8333, 0.1881], ["N", 0.5, 0.0, 0.1881], ["N", 0.6667, 0.3333, 0.1881], ["N", 0.8333, 0.6667, 0.1881], ["N", 0.8333, 0.1667, 0.1881], ["Ga", 0.0, 0.5, 0.2317], ["Ga", 0.1667, 0.8333, 0.2317], ["Ga", 0.0, 0.0, 0.2317], ["Ga", 0.1667, 0.3333, 0.2317], ["Ga", 0.3333, 0.6667, 0.2317], ["Ga", 0.3333, 0.1667, 0.2317], ["Ga", 0.5, 0.5, 0.2317], ["Ga", 0.6667, 0.8333, 0.2317], ["Ga", 0.5, 0.0, 0.2317], ["Ga", 0.6667, 0.3333, 0.2317], ["Ga", 0.8333, 0.6667, 0.2317], ["Ga", 0.8333, 0.1667, 0.2317], ["N", 0.1667, 0.6667, 0.246], ["N", 0.3333, 1.0, 0.246], ["N", 0.1667, 0.1667, 0.246], ["N", 0.3333, 0.5, 0.246], ["N", 0.5, 0.8333, 0.246], ["N", 0.5, 0.3333, 0.246], ["N", 0.6667, 0.6667, 0.246], ["N", 0.8333, 1.0, 0.246], ["N", 0.6667, 0.1667, 0.246], ["N", 0.8333, 0.5, 0.246], ["N", 0.0, 0.8333, 0.246], ["N", 1.0, 0.3333, 0.246], ["H", 0.3333, 1.0, 0.2687], ["H", 0.1667, 0.1667, 0.2687], ["H", 0.3333, 0.5, 0.2687], ["H", 0.5, 0.8333, 0.2687], ["H", 0.6667, 0.6667, 0.2687], ["H", 0.6667, 0.1667, 0.2687], ["H", 0.8333, 0.5, 0.2687], ["H", 0.0, 0.8333, 0.2687], ["H", 1.0, 0.3333, 0.2687], ["O", 0.1472, 0.764, 0.7725], ["Zr", 0.541, 0.2941, 0.8668], ["Zr", 0.1347, 0.6338, 0.6906], ["Zr", 0.5174, 0.3473, 0.9364], ["Zr", 0.8941, 0.8854, 0.8115], ["O", 0.939, 0.805, 0.8542], ["N", 0.336, 0.1733, 0.953], ["O", 0.3235, 0.6514, 0.6665], ["O", 0.2719, 0.9765, 0.7282], ["O", 0.4695, 0.4065, 0.8968], ["O", 0.2749, 0.9068, 0.8962], ["O", 0.8632, 0.0254, 0.7215], ["O", 0.0031, 0.8705, 0.7173], ["O", 0.7389, 0.4732, 0.8547], ["O", 0.1859, 0.8494, 0.9581], ["Zr", 0.5905, 0.2536, 0.7589], ["O", 0.8244, 0.6768, 0.6678], ["N", 0.7062, 0.8579, 0.7849], ["Zr", 0.5021, 0.6711, 0.9303], ["O", 0.6758, 0.7299, 0.9012], ["O", 0.3862, 0.4868, 0.7201], ["N", 0.6073, 0.2579, 0.9085], ["O", 0.1672, 0.2926, 0.8432], ["Zr", 0.1513, 0.1598, 0.9346], ["Zr", 0.4334, 0.0176, 0.8173], ["O", 0.3247, 0.1509, 0.6661], ["O", 0.1894, 0.1697, 0.7166], ["N", 0.2099, 0.2715, 0.7796], ["N", 0.7456, 0.2425, 0.7315], ["Zr", 0.9443, 0.4893, 0.869], ["Zr", 0.4729, 0.6644, 0.6937], ["O", 0.4435, 0.5979, 0.7788], ["O", 0.6221, 0.7836, 0.7268], ["Sc", 0.0557, 0.2984, 0.8066], ["O", 0.1257, 0.6317, 0.8935], ["N", 0.7564, 0.6494, 0.7264], ["Zr", 0.3491, 0.8616, 0.7465], ["N", 0.8047, 0.1892, 0.9579], ["Zr", 0.6725, 0.0027, 0.9371], ["O", 0.3076, 0.6908, 0.7234], ["Zr", 0.3028, 0.2267, 0.8158], ["N", 0.0067, 0.5165, 0.9545], ["Zr", 0.3354, 0.7599, 0.8778], ["N", 0.8214, 0.6831, 0.79], ["O", 0.8782, 0.6947, 0.9601], ["Zr", 0.7482, 0.1328, 0.821], ["Zr", 0.9802, 0.2131, 0.8752], ["O", 0.5138, 0.0109, 0.6671], ["Zr", 0.7031, 0.5028, 0.692], ["O", 0.0135, 0.4855, 0.6647], ["Zr", 0.0151, 0.688, 0.9354], ["O", 0.6536, 0.805, 0.6686], ["O", 0.855, 0.0323, 0.8421], ["Zr", 0.3365, 0.4501, 0.8657], ["O", 0.6097, 0.0866, 0.7844], ["O", 0.1638, 0.3367, 0.9577], ["O", 0.9922, 0.5876, 0.8281], ["O", 0.666, 0.7372, 0.842], ["Sc", 0.7677, 0.658, 0.8748], ["O", 0.3588, 0.1148, 0.8503], ["O", 0.3282, 0.6411, 0.9568], ["N", 0.5652, 0.9336, 0.8405], ["Zr", 0.964, 0.7341, 0.751], ["Zr", 0.9373, 0.3994, 0.7479], ["O", 0.6483, 0.8376, 0.9599], ["Zr", 0.152, 0.9467, 0.8633], ["O", 0.6129, 0.2086, 0.8337], ["N", 0.8472, 0.1697, 0.6695], ["O", 0.9991, 0.9998, 0.6695], ["O", 0.5927, 0.4328, 0.7767], ["Zr", 0.1712, 0.9746, 0.689], ["N", 0.3414, 0.5858, 0.9], ["Zr", 0.6416, 0.6568, 0.7624], ["O", 0.8783, 0.1645, 0.7838], ["Zr", 0.6828, 0.8924, 0.8729], ["O", 0.5048, 0.0023, 0.9595], ["N", 0.5247, 0.5034, 0.6715], ["N", 0.1601, 0.8082, 0.6688], ["O", 0.1681, 0.3107, 0.9006], ["Zr", 0.1561, 0.476, 0.9267], ["Sc", 0.3507, 0.9945, 0.9354], ["Zr", 0.7176, 0.0075, 0.753], ["O", 0.1127, 0.035, 0.8272], ["O", 0.5275, 0.3171, 0.7184], ["Zr", 0.7449, 0.4914, 0.8082], ["O", 0.8166, 0.0543, 0.9005], ["Zr", 0.6743, 0.1606, 0.6881], ["O", 0.0764, 0.3559, 0.7255], ["Zr", 0.2583, 0.4474, 0.7568], ["O", 0.2548, 0.8438, 0.839], ["N", 0.9566, 0.3576, 0.9013], ["Zr", 0.1772, 0.6619, 0.8077], ["Zr", 0.8132, 0.8348, 0.699], ["O", 0.0043, 0.0271, 0.9593], ["O", 0.8672, 0.5794, 0.9021], ["N", 0.981, 0.5779, 0.7263], ["Zr", 0.5121, 0.7496, 0.8145], ["O", 0.5125, 0.5187, 0.9572], ["N", 0.3251, 0.625, 0.8396], ["Zr", 0.3668, 0.3196, 0.6931], ["O", 0.1153, 0.0422, 0.897], ["O", 0.3926, 0.8268, 0.7903], ["Sc", 0.1943, 0.0842, 0.7564], ["O", 0.5413, 0.9786, 0.7301], ["O", 0.688, 0.3355, 0.6671], ["Zr", 0.0133, 0.1953, 0.694], ["O", 0.0152, 0.9353, 0.7741], ["N", 0.1167, 0.4788, 0.7822], ["O", 0.1894, 0.3147, 0.6679], ["N", 0.9168, 0.304, 0.8423], ["O", 0.6833, 0.3857, 0.9627], ["N", 0.3795, 0.1232, 0.7844], ["Zr", 0.807, 0.3411, 0.934], ["N", 0.4576, 0.3967, 0.8382], ["O", 0.7922, 0.376, 0.7829], ["N", 0.5245, 0.8651, 0.9045]]}, "structure_after_r2scan": {"lattice_angstrom": [[9.567, 5.524, 0.0], [-9.567, 5.524, 0.0], [0.0, 0.0, 44.836]], "sites_fractional": [["Ga", 0.9976, 0.4938, 0.6244], ["Ga", 0.1649, 0.8273, 0.626], ["Ga", 0.9976, 0.9967, 0.6263], ["Ga", 0.1688, 0.3304, 0.6263], ["Ga", 0.3298, 0.6619, 0.6242], ["Ga", 0.3333, 0.1629, 0.6244], ["Ga", 0.5014, 0.5003, 0.6274], ["Ga", 0.6648, 0.8288, 0.6269], ["Ga", 0.4978, 0.997, 0.6255], ["Ga", 0.6662, 0.3299, 0.6259], ["Ga", 0.8312, 0.6629, 0.628], ["Ga", 0.8342, 0.1648, 0.6275], ["N", 0.1646, 0.6626, 0.6105], ["N", 0.3309, 0.9955, 0.6111], ["N", 0.1649, 0.1617, 0.6115], ["N", 0.3335, 0.4965, 0.6115], ["N", 0.4994, 0.83, 0.612], ["N", 0.5001, 0.332, 0.6122], ["N", 0.6675, 0.6648, 0.6119], ["N", 0.8309, 0.9959, 0.6125], ["N", 0.6678, 0.1647, 0.6115], ["N", 0.8315, 0.4983, 0.612], ["N", 0.9972, 0.8296, 0.6125], ["N", 0.0012, 0.3284, 0.6115], ["Ga", 0.1665, 0.6665, 0.5675], ["Ga", 0.333, 0.9992, 0.5678], ["Ga", 0.166, 0.166, 0.568], ["Ga", 0.3335, 0.4991, 0.5681], ["Ga", 0.5005, 0.8332, 0.5682], ["Ga", 0.5004, 0.3338, 0.5683], ["Ga", 0.667, 0.6664, 0.5685], ["Ga", 0.8329, 0.9996, 0.5686], ["Ga", 0.6674, 0.1667, 0.5682], ["Ga", 0.8329, 0.5004, 0.5683], ["Ga", 0.9992, 0.8326, 0.5686], ["Ga", 0.0002, 0.3322, 0.5681], ["N", 0.0, 0.5, 0.5536], ["N", 0.1667, 0.8333, 0.5536], ["N", 0.0, 0.0, 0.5536], ["N", 0.1667, 0.3333, 0.5536], ["N", 0.3333, 0.6667, 0.5536], ["N", 0.3333, 0.1667, 0.5536], ["N", 0.5, 0.5, 0.5536], ["N", 0.6667, 0.8333, 0.5536], ["N", 0.5, 0.0, 0.5536], ["N", 0.6667, 0.3333, 0.5536], ["N", 0.8333, 0.6667, 0.5536], ["N", 0.8333, 0.1667, 0.5536], ["Ga", 0.0, 0.5, 0.5099], ["Ga", 0.1667, 0.8333, 0.5099], ["Ga", 0.0, 0.0, 0.5099], ["Ga", 0.1667, 0.3333, 0.5099], ["Ga", 0.3333, 0.6667, 0.5099], ["Ga", 0.3333, 0.1667, 0.5099], ["Ga", 0.5, 0.5, 0.5099], ["Ga", 0.6667, 0.8333, 0.5099], ["Ga", 0.5, 0.0, 0.5099], ["Ga", 0.6667, 0.3333, 0.5099], ["Ga", 0.8333, 0.6667, 0.5099], ["Ga", 0.8333, 0.1667, 0.5099], ["N", 0.1667, 0.6667, 0.4957], ["N", 0.3333, 1.0, 0.4957], ["N", 0.1667, 0.1667, 0.4957], ["N", 0.3333, 0.5, 0.4957], ["N", 0.5, 0.8333, 0.4957], ["N", 0.5, 0.3333, 0.4957], ["N", 0.6667, 0.6667, 0.4957], ["N", 0.8333, 1.0, 0.4957], ["N", 0.6667, 0.1667, 0.4957], ["N", 0.8333, 0.5, 0.4957], ["N", 0.0, 0.8333, 0.4957], ["N", 1.0, 0.3333, 0.4957], ["Ga", 0.1667, 0.6667, 0.452], ["Ga", 0.3333, 1.0, 0.452], ["Ga", 0.1667, 0.1667, 0.452], ["Ga", 0.3333, 0.5, 0.452], ["Ga", 0.5, 0.8333, 0.452], ["Ga", 0.5, 0.3333, 0.452], ["Ga", 0.6667, 0.6667, 0.452], ["Ga", 0.8333, 1.0, 0.452], ["Ga", 0.6667, 0.1667, 0.452], ["Ga", 0.8333, 0.5, 0.452], ["Ga", 0.0, 0.8333, 0.452], ["Ga", 1.0, 0.3333, 0.452], ["N", 0.0, 0.5, 0.4377], ["N", 0.1667, 0.8333, 0.4377], ["N", 0.0, 0.0, 0.4377], ["N", 0.1667, 0.3333, 0.4377], ["N", 0.3333, 0.6667, 0.4377], ["N", 0.3333, 0.1667, 0.4377], ["N", 0.5, 0.5, 0.4377], ["N", 0.6667, 0.8333, 0.4377], ["N", 0.5, 0.0, 0.4377], ["N", 0.6667, 0.3333, 0.4377], ["N", 0.8333, 0.6667, 0.4377], ["N", 0.8333, 0.1667, 0.4377], ["Ga", 0.0, 0.5, 0.3941], ["Ga", 0.1667, 0.8333, 0.3941], ["Ga", 0.0, 0.0, 0.3941], ["Ga", 0.1667, 0.3333, 0.3941], ["Ga", 0.3333, 0.6667, 0.3941], ["Ga", 0.3333, 0.1667, 0.3941], ["Ga", 0.5, 0.5, 0.3941], ["Ga", 0.6667, 0.8333, 0.3941], ["Ga", 0.5, 0.0, 0.3941], ["Ga", 0.6667, 0.3333, 0.3941], ["Ga", 0.8333, 0.6667, 0.3941], ["Ga", 0.8333, 0.1667, 0.3941], ["N", 0.1667, 0.6667, 0.3798], ["N", 0.3333, 1.0, 0.3798], ["N", 0.1667, 0.1667, 0.3798], ["N", 0.3333, 0.5, 0.3798], ["N", 0.5, 0.8333, 0.3798], ["N", 0.5, 0.3333, 0.3798], ["N", 0.6667, 0.6667, 0.3798], ["N", 0.8333, 1.0, 0.3798], ["N", 0.6667, 0.1667, 0.3798], ["N", 0.8333, 0.5, 0.3798], ["N", 0.0, 0.8333, 0.3798], ["N", 1.0, 0.3333, 0.3798], ["H", 0.3333, 1.0, 0.3571], ["H", 0.1667, 0.1667, 0.3571], ["H", 0.3333, 0.5, 0.3571], ["H", 0.5, 0.8333, 0.3571], ["H", 0.6667, 0.6667, 0.3571], ["H", 0.6667, 0.1667, 0.3571], ["H", 0.8333, 0.5, 0.3571], ["H", 0.0, 0.8333, 0.3571], ["H", 1.0, 0.3333, 0.3571], ["Ga", 0.9997, 0.5031, 0.9976], ["Ga", 0.1671, 0.8379, 0.9995], ["Ga", 0.9965, 0.002, 0.0003], ["Ga", 0.1645, 0.336, 0.9997], ["Ga", 0.3299, 0.666, 0.9979], ["Ga", 0.331, 0.1697, 0.9975], ["Ga", 0.4996, 0.5051, 0.9998], ["Ga", 0.6644, 0.8351, 0.0015], ["Ga", 0.4988, 0.0027, 0.0014], ["Ga", 0.6684, 0.34, 0.0032], ["Ga", 0.8367, 0.6706, 0.9997], ["Ga", 0.8305, 0.1716, 0.9988], ["N", 0.1664, 0.6697, 0.0131], ["N", 0.3323, 0.0052, 0.0137], ["N", 0.1668, 0.17, 0.0137], ["N", 0.3322, 0.5018, 0.0139], ["N", 0.4951, 0.8326, 0.0143], ["N", 0.4964, 0.3359, 0.0137], ["N", 0.6684, 0.6694, 0.0138], ["N", 0.8303, 0.0038, 0.0141], ["N", 0.664, 0.17, 0.0152], ["N", 0.8374, 0.5054, 0.015], ["N", 0.002, 0.8387, 0.0144], ["N", 0.9988, 0.3367, 0.0136], ["Ga", 0.1666, 0.6668, 0.057], ["Ga", 0.3328, 0.001, 0.0575], ["Ga", 0.1672, 0.1674, 0.0574], ["Ga", 0.333, 0.5004, 0.0575], ["Ga", 0.4984, 0.8325, 0.0578], ["Ga", 0.4985, 0.3332, 0.0577], ["Ga", 0.6673, 0.6668, 0.0577], ["Ga", 0.8333, 0.0011, 0.0577], ["Ga", 0.6667, 0.1668, 0.0583], ["Ga", 0.8353, 0.5016, 0.0581], ["Ga", 0.0006, 0.8341, 0.0577], ["Ga", 0.9997, 0.3341, 0.0573], ["N", 0.0, 0.5, 0.0722], ["N", 0.1667, 0.8333, 0.0722], ["N", 0.0, 0.0, 0.0722], ["N", 0.1667, 0.3333, 0.0722], ["N", 0.3333, 0.6667, 0.0722], ["N", 0.3333, 0.1667, 0.0722], ["N", 0.5, 0.5, 0.0722], ["N", 0.6667, 0.8333, 0.0722], ["N", 0.5, 0.0, 0.0722], ["N", 0.6667, 0.3333, 0.0722], ["N", 0.8333, 0.6667, 0.0722], ["N", 0.8333, 0.1667, 0.0722], ["Ga", 0.0, 0.5, 0.1159], ["Ga", 0.1667, 0.8333, 0.1159], ["Ga", 0.0, 0.0, 0.1159], ["Ga", 0.1667, 0.3333, 0.1159], ["Ga", 0.3333, 0.6667, 0.1159], ["Ga", 0.3333, 0.1667, 0.1159], ["Ga", 0.5, 0.5, 0.1159], ["Ga", 0.6667, 0.8333, 0.1159], ["Ga", 0.5, 0.0, 0.1159], ["Ga", 0.6667, 0.3333, 0.1159], ["Ga", 0.8333, 0.6667, 0.1159], ["Ga", 0.8333, 0.1667, 0.1159], ["N", 0.1667, 0.6667, 0.1301], ["N", 0.3333, 1.0, 0.1301], ["N", 0.1667, 0.1667, 0.1301], ["N", 0.3333, 0.5, 0.1301], ["N", 0.5, 0.8333, 0.1301], ["N", 0.5, 0.3333, 0.1301], ["N", 0.6667, 0.6667, 0.1301], ["N", 0.8333, 1.0, 0.1301], ["N", 0.6667, 0.1667, 0.1301], ["N", 0.8333, 0.5, 0.1301], ["N", 0.0, 0.8333, 0.1301], ["N", 1.0, 0.3333, 0.1301], ["Ga", 0.1667, 0.6667, 0.1738], ["Ga", 0.3333, 1.0, 0.1738], ["Ga", 0.1667, 0.1667, 0.1738], ["Ga", 0.3333, 0.5, 0.1738], ["Ga", 0.5, 0.8333, 0.1738], ["Ga", 0.5, 0.3333, 0.1738], ["Ga", 0.6667, 0.6667, 0.1738], ["Ga", 0.8333, 1.0, 0.1738], ["Ga", 0.6667, 0.1667, 0.1738], ["Ga", 0.8333, 0.5, 0.1738], ["Ga", 0.0, 0.8333, 0.1738], ["Ga", 1.0, 0.3333, 0.1738], ["N", 0.0, 0.5, 0.1881], ["N", 0.1667, 0.8333, 0.1881], ["N", 0.0, 0.0, 0.1881], ["N", 0.1667, 0.3333, 0.1881], ["N", 0.3333, 0.6667, 0.1881], ["N", 0.3333, 0.1667, 0.1881], ["N", 0.5, 0.5, 0.1881], ["N", 0.6667, 0.8333, 0.1881], ["N", 0.5, 0.0, 0.1881], ["N", 0.6667, 0.3333, 0.1881], ["N", 0.8333, 0.6667, 0.1881], ["N", 0.8333, 0.1667, 0.1881], ["Ga", 0.0, 0.5, 0.2317], ["Ga", 0.1667, 0.8333, 0.2317], ["Ga", 0.0, 0.0, 0.2317], ["Ga", 0.1667, 0.3333, 0.2317], ["Ga", 0.3333, 0.6667, 0.2317], ["Ga", 0.3333, 0.1667, 0.2317], ["Ga", 0.5, 0.5, 0.2317], ["Ga", 0.6667, 0.8333, 0.2317], ["Ga", 0.5, 0.0, 0.2317], ["Ga", 0.6667, 0.3333, 0.2317], ["Ga", 0.8333, 0.6667, 0.2317], ["Ga", 0.8333, 0.1667, 0.2317], ["N", 0.1667, 0.6667, 0.246], ["N", 0.3333, 1.0, 0.246], ["N", 0.1667, 0.1667, 0.246], ["N", 0.3333, 0.5, 0.246], ["N", 0.5, 0.8333, 0.246], ["N", 0.5, 0.3333, 0.246], ["N", 0.6667, 0.6667, 0.246], ["N", 0.8333, 1.0, 0.246], ["N", 0.6667, 0.1667, 0.246], ["N", 0.8333, 0.5, 0.246], ["N", 0.0, 0.8333, 0.246], ["N", 1.0, 0.3333, 0.246], ["H", 0.3333, 1.0, 0.2687], ["H", 0.1667, 0.1667, 0.2687], ["H", 0.3333, 0.5, 0.2687], ["H", 0.5, 0.8333, 0.2687], ["H", 0.6667, 0.6667, 0.2687], ["H", 0.6667, 0.1667, 0.2687], ["H", 0.8333, 0.5, 0.2687], ["H", 0.0, 0.8333, 0.2687], ["H", 1.0, 0.3333, 0.2687], ["O", 0.1435, 0.7532, 0.7707], ["Zr", 0.5309, 0.2775, 0.8666], ["Zr", 0.1377, 0.6432, 0.6891], ["Zr", 0.5198, 0.3489, 0.9362], ["Zr", 0.8868, 0.87, 0.8136], ["O", 0.9189, 0.7818, 0.8557], ["N", 0.3312, 0.1743, 0.9525], ["O", 0.3167, 0.6546, 0.6659], ["O", 0.2741, 0.9764, 0.728], ["O", 0.5321, 0.4484, 0.897], ["O", 0.2649, 0.8925, 0.8963], ["O", 0.8544, 0.0133, 0.7216], ["O", 0.0024, 0.8717, 0.7183], ["O", 0.7281, 0.4551, 0.8543], ["O", 0.182, 0.8469, 0.9574], ["Zr", 0.5821, 0.2538, 0.761], ["O", 0.8165, 0.656, 0.6703], ["N", 0.6935, 0.8347, 0.7865], ["Zr", 0.4967, 0.6653, 0.9303], ["O", 0.6796, 0.7393, 0.9038], ["O", 0.374, 0.4845, 0.7205], ["N", 0.5833, 0.2309, 0.9096], ["O", 0.1435, 0.2792, 0.8425], ["Zr", 0.1428, 0.1524, 0.9347], ["Zr", 0.4176, 0.0037, 0.8174], ["O", 0.3242, 0.1551, 0.6663], ["O", 0.188, 0.1684, 0.7163], ["N", 0.1962, 0.2581, 0.7806], ["N", 0.7334, 0.2866, 0.7265], ["Zr", 0.9354, 0.4825, 0.87], ["Zr", 0.4671, 0.6583, 0.6925], ["O", 0.4332, 0.579, 0.7798], ["O", 0.6174, 0.7671, 0.7277], ["Sc", 0.0368, 0.2844, 0.8055], ["O", 0.1162, 0.6245, 0.8936], ["N", 0.7566, 0.6397, 0.7287], ["Zr", 0.3557, 0.8674, 0.7465], ["N", 0.8001, 0.1831, 0.9577], ["Zr", 0.6599, 0.9963, 0.9369], ["O", 0.3015, 0.6981, 0.7231], ["Zr", 0.2787, 0.205, 0.8181], ["N", 0.0011, 0.5091, 0.9542], ["Zr", 0.329, 0.7549, 0.8778], ["N", 0.8232, 0.6756, 0.7906], ["O", 0.8756, 0.6887, 0.9599], ["Zr", 0.7308, 0.1165, 0.8204], ["Zr", 0.9659, 0.2016, 0.8744], ["O", 0.5029, 0.0105, 0.6659], ["Zr", 0.7491, 0.4804, 0.7014], ["O", 0.0019, 0.4932, 0.6651], ["Zr", 0.0118, 0.6824, 0.935], ["O", 0.6554, 0.8056, 0.6689], ["O", 0.8401, 0.017, 0.8422], ["Zr", 0.3133, 0.444, 0.8639], ["O", 0.5944, 0.0728, 0.7829], ["O", 0.1572, 0.3311, 0.9577], ["O", 0.9815, 0.5711, 0.8269], ["O", 0.6395, 0.7137, 0.8448], ["Sc", 0.7272, 0.6242, 0.8784], ["O", 0.3455, 0.0944, 0.8506], ["O", 0.3218, 0.6347, 0.9567], ["N", 0.5496, 0.9187, 0.8407], ["Zr", 0.9631, 0.7363, 0.752], ["Zr", 0.9318, 0.3965, 0.7463], ["O", 0.6396, 0.8345, 0.9601], ["Zr", 0.1339, 0.923, 0.8647], ["O", 0.5982, 0.1934, 0.833], ["N", 0.8392, 0.1637, 0.67], ["O", 0.9959, 0.9936, 0.6693], ["O", 0.5952, 0.4265, 0.7814], ["Zr", 0.173, 0.9812, 0.6892], ["N", 0.3347, 0.5781, 0.8999], ["Zr", 0.6341, 0.6338, 0.7641], ["O", 0.861, 0.1416, 0.783], ["Zr", 0.6748, 0.8828, 0.8734], ["O", 0.4953, 0.998, 0.9598], ["N", 0.4925, 0.5073, 0.6695], ["N", 0.1581, 0.8142, 0.6683], ["O", 0.1601, 0.3019, 0.9001], ["Zr", 0.1505, 0.4686, 0.927], ["Sc", 0.3492, 0.9983, 0.9339], ["Zr", 0.7122, 0.9779, 0.7537], ["O", 0.0944, 0.0178, 0.8301], ["O", 0.5255, 0.3339, 0.722], ["Zr", 0.7699, 0.4893, 0.8095], ["O", 0.8056, 0.0481, 0.9006], ["Zr", 0.6629, 0.1436, 0.689], ["O", 0.0616, 0.341, 0.7256], ["Zr", 0.2498, 0.4351, 0.7573], ["O", 0.2382, 0.8278, 0.8385], ["N", 0.9484, 0.3499, 0.9009], ["Zr", 0.1715, 0.6519, 0.8066], ["Zr", 0.8057, 0.8121, 0.6989], ["O", 0.9987, 0.0198, 0.9598], ["O", 0.8529, 0.5595, 0.9033], ["N", 0.9653, 0.5706, 0.7238], ["Zr", 0.5018, 0.7356, 0.8149], ["O", 0.5056, 0.5149, 0.9579], ["N", 0.3072, 0.6095, 0.8389], ["Zr", 0.3768, 0.3298, 0.6936], ["O", 0.1138, 0.0295, 0.8984], ["O", 0.3837, 0.813, 0.7901], ["Sc", 0.1863, 0.08, 0.7566], ["O", 0.5548, 0.9836, 0.7279], ["O", 0.6711, 0.3247, 0.6679], ["Zr", 0.0086, 0.185, 0.6936], ["O", 0.0112, 0.9287, 0.776], ["N", 0.1051, 0.4678, 0.7812], ["O", 0.1746, 0.308, 0.6675], ["N", 0.8973, 0.2887, 0.842], ["O", 0.6797, 0.3812, 0.9625], ["N", 0.365, 0.1126, 0.7852], ["Zr", 0.8013, 0.3335, 0.9338], ["N", 0.425, 0.3678, 0.8429], ["O", 0.7896, 0.3583, 0.7827], ["N", 0.5146, 0.8576, 0.9046]]}, "definitions": "The barrier for holes is the channel's valence edge less the insulator's, and that for electrons is the insulator's conduction edge less the channel's. By our own rule, the glass's valence edge passes over one filled level for every 20 anions, which in oxides usually puts it 0.2 to 0.7 eV under the highest, and with nitrogen can put it further. Its conduction edge passes over up to as many empty levels that are spread over fewer than ten atoms.", "run_times": ["r²SCAN and HSE06 on the channel's crystal (4 atoms): 11 s on 16 vCPUs (Intel Xeon).", "melt, quench and vibrations of the glass with PET-MAD, 6 runs (105 atoms): 1,073 to 1,722 s each on 4 vCPUs (AMD EPYC, Intel Xeon).", "r²SCAN relaxation of the glass in the DFT code, 6 runs (105 atoms): 240 to 597 s each on 16 vCPUs (Intel Xeon).", "levels of the glass in the DFT code, once with HSE06 and twice with dielectric-dependent PBE0, 6 runs (105 atoms): 336 to 486 s each on 16 vCPUs (Intel Xeon).", "melt and quench of the insulator on the channel with PET-MAD, 10 runs (284 atoms): 805 to 1,243 s each on 16 vCPUs (AMD EPYC, Intel Xeon).", "r²SCAN relaxation of the stack in the DFT code, 10 runs (374 atoms): 379 to 1,194 s each on 16 vCPUs (Intel Xeon)."]}